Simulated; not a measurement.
{"material": "amorphous SiO₂/largely crystalline HfO₂ with an oxide layer of 75% Li and 25% Dy", "family": "dipole layers between amorphous silica and largely crystalline hafnia", "design": {"dopant": "Li", "codopant": "Dy", "share": 25}, "added_cations_1e14_per_cm2": {"Dy": 1.81, "Li": 5.44}, "method": "Learned potentials made this structure. NEP89 quenched the two films, and PET-MAD relaxed them, and then, with every mass set to 25 u, melted the middle of the stack at 5000 K, held it at 3200 K for 4.5 ps, cooled it to 1400 K in 9 ps and then to 100 K, and relaxed it. r²SCAN in our DFT code at 500 eV (PAW, Γ point, dipole correction) then relaxed it for up to 12 steps, towards 0.12 eV/Å. Atoms tagged 0 stayed where the potentials put them, and those tagged 2 moved as one body. The undoped stacks' and crystalline oxides' values were calculated beforehand in our DFT code, with the same PAW files. A threshold shift is the vacuum step of a blank, which is the same stack with a layer of HfO₂, less this stack's. The learned potential is poor for open 4f shells, so it melted Y in place of Dy, and only the DFT relaxation tells the two apart. There Dy is trivalent, with its 4f electrons held in the core, so their levels are left out of the gap.", "check_against_measurements": "This method missed its check: for six elements, differences between mean shifts were 0.32 V off, where 0.25 was allowed and predicting no change gives 0.44. That supports a large change's direction, and not its size. The other quantities are unchecked. Measured with Dy alone, in other stacks: about −0.25 V from a 1 nm cap, of which an unknown share reached the interface (Van Elshocht et al., Journal of Vacuum Science and Technology B 27, 209, 2009). No measured shift was compared for Li.", "limits": "There is no silicon channel, gate metal or fixed charge, and the layer was put at the interface by hand. The potentials have no explicit long-range electrostatics. PET-MAD's energies favour large dipoles more than r²SCAN's do, so it probably exaggerates differences between layers. The slab's free faces can set its gap. The melt's height is fixed by an assumed volume for each oxide, which the added thickness mostly repeats.", "note": "This is one small glass. Its step scatters from glass to glass by 0.6 to 1.2 V, depending on the layer, so only the mean of many is a prediction. A state's shares are as our DFT code divides it among the atoms, and another division would give other shares.", "caution": "Some of these results are doubtful; see the notes after them.", "zero_of_the_shifts": "The blank only adds HfO₂ to HfO₂, which should shift nothing, yet its vacuum step lies 0.26 ± 0.05 V from that of the stack with no layer, for an unknown cause. So the zero of these shifts is unsure by about that much, and those from the blank were mostly more negative than the measured ones.", "threshold_shift_of_all_cells_V": {"mean": -0.707, "standard_error": 0.075, "cells": 128, "mean_from_the_stack_with_no_layer": -0.443}, "r2SCAN": {"vacuum_step_hafnia_less_silica_eV": 0.06, "slab_gap_eV": 3.653, "highest_filled_state_shares": {"O": 0.93, "Si": 0.0, "Hf": 0.03, "Li": 0.02, "Dy": 0.02}, "lowest_empty_state_shares": {"O": 0.65, "Si": 0.31, "Hf": 0.01, "Li": 0.03, "Dy": 0.01}, "threshold_shift_V": -0.794, "largest_force_left_eV_per_angstrom": 0.117, "dopants": {"Dy": {"effective_coordination_number": 4.65, "oxygen_bond_angstrom": 2.236, "share_of_its_oxygens_on_Si": 0.56, "share_of_its_oxygens_on_Hf": 0.78}, "Li": {"effective_coordination_number": 3.18, "oxygen_bond_angstrom": 1.907, "share_of_its_oxygens_on_Si": 0.81, "share_of_its_oxygens_on_Hf": 0.38}}, "Si_O_Si_bridges": 40, "oxygens_on_one_Si": 16, "O_O_bonds": 0}, "structure_from_the_learned_potentials": {"cell_angstrom": [10.5, 10.5, 28.0], "elements": "O O Si O O O O O O O Si O O O Si Si O O Si Si O O Si Si O O Si O Si Si O Si Si Si Si Si O Si Si O Si O Si O O O O O Si O O O O O O Si O O O O O O O Si O O Si O O O O O O Hf Hf Hf O O O Hf O O O O O Hf O O O Hf Hf Hf O O O Hf O O O O O Hf O O O O O O O Hf O O O O Hf O Hf O O Hf Hf O O O Hf O O O O O Hf O Hf Hf Hf Hf O Hf O O O Hf O Hf O O Li Li O Dy O O O Li Dy Li Li Li", "tags": "10100010110100101111011010000011100011111111101011110000100000100001011122112221211122111112122221211212212122121111121221112222222111121112222111111111111111", "positions_angstrom": [[3.735, 8.866, 11.886], [10.096, 2.97, 6.104], [9.942, 10.341, 10.499], [10.276, 7.886, 8.228], [8.275, 9.634, 7.584], [0.673, 5.413, 7.346], [5.545, 4.032, 10.794], [6.567, 9.819, 5.439], [1.052, 6.247, 9.774], [0.804, 10.043, 9.664], [7.968, 6.648, 6.453], [7.254, 9.089, 17.021], [10.433, 0.871, 7.649], [6.603, 4.826, 8.445], [10.24, 10.247, 13.647], [10.237, 1.318, 6.094], [2.186, 4.517, 14.828], [2.764, 4.27, 9.564], [7.189, 5.575, 14.338], [2.075, 5.305, 10.624], [8.426, 7.992, 5.597], [3.302, 2.236, 11.278], [3.285, 7.37, 12.328], [3.906, 7.888, 8.003], [5.364, 0.048, 10.423], [9.047, 0.356, 5.47], [1.273, 0.52, 8.48], [5.052, 3.951, 6.624], [8.095, 9.594, 5.971], [8.754, 8.41, 8.536], [9.442, 1.382, 10.187], [4.932, 9.036, 10.757], [5.613, 3.915, 12.444], [2.573, 0.771, 5.94], [4.541, 2.48, 7.074], [5.128, 10.182, 6.104], [10.307, 10.169, 12.034], [3.079, 2.704, 9.757], [6.828, 1.189, 13.582], [7.536, 0.282, 12.505], [6.76, 3.899, 9.748], [4.359, 6.818, 13.425], [1.329, 7.791, 14.377], [6.67, 5.118, 12.81], [10.458, 7.12, 14.842], [2.347, 10.496, 7.376], [8.455, 4.696, 14.788], [4.578, 6.407, 7.854], [8.807, 2.74, 9.591], [7.22, 2.394, 9.097], [8.201, 3.939, 10.561], [1.432, 4.443, 11.817], [7.896, 7.128, 8.022], [5.435, 1.147, 6.786], [3.135, 2.264, 6.278], [9.962, 4.317, 7.066], [6.039, 2.379, 12.709], [4.354, 2.448, 8.681], [2.32, 7.533, 7.764], [6.473, 6.124, 6.096], [8.878, 5.3, 6.343], [1.109, 0.936, 5.259], [4.172, 8.448, 9.45], [0.96, 6.769, 8.24], [9.624, 3.639, 8.513], [4.681, 8.892, 6.99], [5.628, 5.337, 7.247], [1.843, 1.87, 9.124], [3.78, 10.468, 5.18], [8.814, 9.211, 9.998], [1.074, 9.416, 14.294], [6.241, 8.279, 11.299], [5.73, 5.751, 20.809], [6.985, 2.249, 22.39], [7.558, 3.335, 16.134], [5.93, 2.32, 18.664], [8.453, 5.753, 20.996], [5.731, 2.249, 20.808], [5.693, 0.5, 22.765], [2.848, 7.625, 17.461], [5.691, 7.506, 22.765], [1.94, 9.518, 17.289], [2.963, 1.04, 15.368], [8.963, 9.458, 14.219], [0.438, 4.001, 22.757], [9.569, 7.501, 21.283], [1.766, 7.375, 12.876], [1.787, 7.848, 19.109], [10.03, 9.464, 16.742], [1.167, 0.405, 16.042], [4.699, 0.478, 16.027], [6.987, 9.248, 22.39], [5.623, 0.32, 14.317], [3.205, 2.252, 21.005], [5.734, 9.246, 20.807], [9.568, 4.001, 21.282], [0.439, 0.5, 22.758], [8.959, 6.449, 16.808], [8.455, 9.25, 20.997], [4.606, 3.888, 19.159], [7.782, 2.029, 17.98], [4.317, 7.504, 21.295], [6.864, 7.058, 18.74], [8.135, 7.499, 22.813], [2.88, 4.001, 22.817], [9.602, 7.532, 19.175], [5.692, 4.003, 22.766], [4.559, 9.148, 16.94], [8.132, 4.001, 22.809], [1.73, 9.25, 22.39], [9.553, 4.174, 19.206], [0.438, 7.501, 22.758], [2.606, 7.406, 15.314], [9.797, 0.384, 19.205], [5.335, 5.68, 18.561], [0.196, 1.174, 14.27], [9.766, 2.294, 18.422], [0.481, 5.745, 20.801], [5.235, 0.459, 18.86], [1.731, 5.749, 22.389], [6.987, 5.751, 22.39], [1.517, 6.04, 17.335], [4.411, 7.523, 19.063], [7.363, 7.178, 14.366], [9.568, 0.502, 21.284], [3.203, 9.254, 21.004], [2.879, 0.502, 22.82], [3.204, 5.753, 21.003], [0.478, 2.249, 20.803], [8.134, 0.5, 22.812], [4.319, 0.502, 21.296], [0.845, 1.758, 17.372], [8.664, 8.264, 15.858], [0.32, 9.125, 18.655], [5.895, 8.977, 18.455], [4.32, 4.004, 21.293], [9.465, 3.449, 16.708], [3.899, 5.559, 14.939], [4.272, 6.051, 16.901], [0.48, 9.246, 20.802], [8.451, 2.25, 20.996], [1.732, 2.251, 22.389], [2.877, 7.501, 22.818], [8.506, 5.895, 18.599], [3.282, 6.296, 11.115], [7.63, 1.935, 14.762], [5.826, 1.073, 9.0], [7.147, 9.955, 10.959], [5.481, 2.226, 16.689], [0.211, 5.165, 15.899], [5.992, 4.888, 15.255], [4.225, 4.123, 13.253], [6.929, 4.524, 17.964], [1.247, 6.078, 19.175], [2.268, 3.064, 13.149], [7.394, 8.961, 13.161], [4.769, 1.183, 11.723], [6.028, 6.868, 12.384]]}, "structure_after_r2SCAN": {"cell_angstrom": [10.5, 10.5, 28.0], "elements": "O O Si O O O O O O O Si O O O Si Si O O Si Si O O Si Si O O Si O Si Si O Si Si Si Si Si O Si Si O Si O Si O O O O O Si O O O O O O Si O O O O O O O Si O O Si O O O O O O Hf Hf Hf O O O Hf O O O O O Hf O O O Hf Hf Hf O O O Hf O O O O O Hf O O O O O O O Hf O O O O Hf O Hf O O Hf Hf O O O Hf O O O O O Hf O Hf Hf Hf Hf O Hf O O O Hf O Hf O O Li Li O Dy O O O Li Dy Li Li Li", "tags": "10100010110100101111011010000011100011111111101011110000100000100001011122112221211122111112122221211212212122121111121221112222222111121112222111111111111111", "positions_angstrom": [[3.706, 8.909, 11.847], [10.096, 2.97, 6.104], [9.94, 10.356, 10.487], [10.276, 7.886, 8.228], [8.275, 9.634, 7.584], [0.673, 5.413, 7.346], [5.531, 4.068, 10.793], [6.567, 9.819, 5.439], [1.036, 6.246, 9.769], [0.8, 10.038, 9.654], [7.968, 6.648, 6.453], [7.246, 9.204, 16.993], [10.433, 0.871, 7.649], [6.603, 4.826, 8.445], [10.281, 10.347, 13.626], [10.237, 1.318, 6.094], [2.166, 4.593, 14.82], [2.752, 4.276, 9.564], [7.185, 5.682, 14.309], [2.062, 5.314, 10.626], [8.426, 7.992, 5.597], [3.3, 2.268, 11.293], [3.264, 7.412, 12.298], [3.906, 7.888, 8.003], [5.324, 0.108, 10.418], [9.047, 0.356, 5.47], [1.273, 0.52, 8.48], [5.052, 3.951, 6.624], [8.095, 9.594, 5.971], [8.754, 8.41, 8.536], [9.452, 1.403, 10.175], [4.921, 9.086, 10.748], [5.589, 4.0, 12.451], [2.573, 0.771, 5.94], [4.541, 2.48, 7.074], [5.128, 10.182, 6.104], [10.318, 10.213, 12.016], [3.078, 2.712, 9.767], [6.847, 1.294, 13.593], [7.533, 0.393, 12.491], [6.755, 3.923, 9.767], [4.336, 6.891, 13.404], [1.323, 7.874, 14.347], [6.642, 5.214, 12.79], [10.442, 7.226, 14.807], [2.347, 10.496, 7.376], [8.454, 4.811, 14.754], [4.578, 6.407, 7.854], [8.796, 2.757, 9.596], [7.212, 2.414, 9.108], [8.204, 3.961, 10.564], [1.417, 4.462, 11.819], [7.896, 7.128, 8.022], [5.435, 1.147, 6.786], [3.135, 2.264, 6.278], [9.962, 4.317, 7.066], [6.037, 2.473, 12.731], [4.354, 2.448, 8.681], [2.32, 7.533, 7.764], [6.473, 6.124, 6.096], [8.878, 5.3, 6.343], [1.109, 0.936, 5.259], [4.202, 8.462, 9.435], [0.96, 6.769, 8.24], [9.624, 3.639, 8.513], [4.681, 8.892, 6.99], [5.628, 5.337, 7.247], [1.851, 1.868, 9.122], [3.78, 10.468, 5.18], [8.809, 9.231, 9.988], [1.101, 9.503, 14.267], [6.246, 8.371, 11.302], [5.7, 5.877, 20.782], [6.955, 2.375, 22.364], [7.555, 3.456, 16.115], [5.924, 2.463, 18.631], [8.423, 5.879, 20.969], [5.701, 2.376, 20.782], [5.663, 0.626, 22.738], [2.829, 7.736, 17.455], [5.661, 7.632, 22.738], [1.945, 9.639, 17.282], [3.002, 1.132, 15.381], [8.988, 9.594, 14.211], [0.408, 4.128, 22.73], [9.54, 7.627, 21.257], [1.746, 7.431, 12.849], [1.771, 7.958, 19.1], [10.04, 9.556, 16.714], [1.192, 0.509, 16.033], [4.733, 0.588, 16.061], [6.957, 9.374, 22.364], [5.658, 0.421, 14.348], [3.176, 2.378, 20.978], [5.704, 9.372, 20.78], [9.538, 4.127, 21.256], [0.409, 0.627, 22.731], [8.925, 6.563, 16.776], [8.425, 9.376, 20.97], [4.586, 4.008, 19.136], [7.783, 2.166, 17.975], [4.287, 7.63, 21.268], [6.842, 7.172, 18.729], [8.105, 7.625, 22.787], [2.85, 4.127, 22.79], [9.576, 7.661, 19.141], [5.662, 4.13, 22.739], [4.556, 9.228, 16.909], [8.102, 4.127, 22.782], [1.7, 9.376, 22.363], [9.528, 4.303, 19.182], [0.408, 7.627, 22.731], [2.594, 7.483, 15.287], [9.788, 0.51, 19.174], [5.312, 5.79, 18.543], [0.282, 1.283, 14.2], [9.768, 2.423, 18.402], [0.451, 5.871, 20.774], [5.24, 0.586, 18.742], [1.701, 5.875, 22.362], [6.957, 5.877, 22.363], [1.468, 6.17, 17.307], [4.386, 7.637, 19.033], [7.355, 7.29, 14.299], [9.538, 0.628, 21.258], [3.173, 9.38, 20.978], [2.849, 0.628, 22.793], [3.174, 5.879, 20.976], [0.448, 2.375, 20.776], [8.104, 0.626, 22.785], [4.289, 0.628, 21.269], [0.843, 1.873, 17.328], [8.67, 8.385, 15.846], [0.305, 9.24, 18.645], [5.883, 9.072, 18.426], [4.29, 4.13, 21.266], [9.464, 3.572, 16.688], [3.87, 5.642, 14.94], [4.236, 6.136, 16.889], [0.45, 9.372, 20.776], [8.421, 2.376, 20.969], [1.702, 2.377, 22.362], [2.848, 7.627, 22.791], [8.485, 6.02, 18.568], [3.261, 6.322, 11.099], [7.675, 2.043, 14.75], [5.804, 1.12, 9.02], [7.122, 10.055, 10.956], [5.508, 2.378, 16.648], [0.193, 5.268, 15.863], [5.992, 5.014, 15.24], [4.197, 4.189, 13.256], [6.91, 4.644, 17.94], [1.192, 6.196, 19.138], [2.234, 3.1, 13.19], [7.454, 9.073, 13.156], [4.765, 1.225, 11.764], [6.061, 7.038, 12.502]]}, "notes_on_the_results": {"known_limit": "Where our DFT code holds a lanthanide's 4f shell in the core, it uses pslibrary's PAW files with an added f projector. That projector was set by agreement with VASP, so a repeat in VASP isn't wholly independent. "}, "run_times": ["melt and quench of 2 cells with the learned potential PET-MAD, 64 runs (158 atoms): 2,567 to 4,824 s each on 4 vCPUs (AMD EPYC, Intel Xeon).", "r²SCAN relaxation in our DFT code, 128 runs (158 atoms): 110 to 700 s each on 16 vCPUs (AMD EPYC, Intel Xeon).", "HSE06 single point in our DFT code, 4 runs (158 atoms): 462 to 659 s each on 16 vCPUs (AMD EPYC)."]}